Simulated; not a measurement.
{"kind": "a ferroelectric domain wall's energy and its barrier to moving", "material": "CdSe", "phase": "wurtzite (P6₃mc), whose non-polar parent has flat hexagonal layers. That phase is assumed, and needn't be the stable one, nor switch in practice", "condition": "a bulk crystal strained across its polar axis, by +3% in both directions, with c relaxed, as in a film", "wall": "180° wall on (10-10), the zigzag inversion boundary IDB*", "method": "Plane-wave PAW DFT at 0 K, with no applied field and no zero-point energy, in our DFT code, whose builds are named with the runs below. The main method is r²SCAN+rVV10, on whose forces the structures were relaxed. The periodic cell has 36 sites and two walls, and is 35 Å long. Its first two vectors are the single domain's, and its third was free, under that domain's own stress, so that the energies are enthalpies. The two domains were joined at a plane and relaxed, from 3 starts. The learned potential PET-MAD then relaxed 15 shaken or shifted copies of one wall, and DFT tried 2 of the other forms that it found. The step is a climbing elastic band of 7 images, on which one wall moves by 3.85 Å to its next like place, everywhere at once. PET-MAD relaxed 4 starting paths, and DFT 1 of them, with steps that the potential proposed. All that was done again in r²SCAN and PBEsol, each from its own relaxed crystal. The values in LDA and HSE06 are single points on the main method's structures, stretched to each one's own lattice, which tend to agree better than separate relaxations would. Our DFT code's energies are on a 3×4×1 k-mesh through Γ, where the relaxations had it shifted, at a cutoff of 450 eV (300 in HSE06). Its search for lower electronic states was on for each of those points, which were closed shells, without spin. A real wall moves far more easily, by small nuclei and with the help of heat.", "numerical_checks": "In a few early wurtzites and PbTiO₃, VASP's wall energies and barriers on the same structures lay within 3% of these. In 19 walls a search three times as wide changed no energy by over 0.1%, and lowered no barrier by over 3.4 mJ/m² (7%). In short cells of 17 wurtzites and PbTiO₃ the RPA's wall energies lay 3 to 14% over r²SCAN's, and its barriers within 9%. In AgI, CuI and CuBr its energies were 25 to 290% higher, and its barriers up to 41%. In nine fluorites its energies lay within 3%, but for the Pbca wall's, which were about 10 mJ/m² (35 to 71%) lower, and its barriers were up to 54% higher. In longer cells GaN's values moved by under 1%, and the energy and barrier of PbTiO₃'s 90° wall by 1.5 and 11%.", "series": ["The 180° wall on (10-10), the zigzag inversion boundary IDB*, in bulk CdSe that is strained across its polar axis, changing the biaxial strain"], "lab_check": "No measured barrier or binding energy was found, nor any directly measured wall energy, so those are unchecked. The main method met five of six marks on walls' structure and gap, which were set beforehand. At GaN's (10-10) wall one domain's Ga layers lie 7.5 pm along c from the other's N layers, against a measured 8 ± 1 (7% less), and the wall expands by 4.7 pm, against 0 ± 4, which is the miss (1.7% of the planes' spacing; Labat et al., doi:10.1021/acsnano.5b03857). That plane is lower than (11-20), as is seen. The gap there is unchanged within 0.4%, where luminescence suggests a fall of 0.55% (arXiv:1607.04036). That met its mark only barely, so small changes of a gap shouldn't be trusted. In GaN with 31% Sc, the steps between facing columns are 2% larger for the metals, and 15% smaller for N, than those imaged in a film that its authors modelled at that share (arXiv:2312.08645).", "wall_energy_mJ_per_m2": {"r²SCAN+rVV10": 80.0, "r²SCAN": 70.2, "PBEsol": 69.7, "LDA": 83.8, "HSE06": 66.6}, "barrier_to_one_step_mJ_per_m2": {"r²SCAN+rVV10": 128.1, "r²SCAN": 128.7, "PBEsol": 138.0, "LDA": 148.4, "HSE06": 131.6}, "agreement": "The methods agree on the sign of the wall's energy, and span 21% of the largest value. The methods agree on the sign of the barrier, and span 14% of the largest value.", "frame": "The wall lies in the xy plane, with the domain A above it and B below, and a step moves it upwards, so that B grows. From the non-polar parent, A's cations are shifted against its anions towards +x, and B's towards −x, and at a 90° wall both towards +z as well. A row is a line of atoms along x.", "in_r²SCAN+rVV10": {"single_domain": {"lattice_Å": {"a": 4.446, "c": 6.838}, "tensile_stress_GPa": {"a": 2.3, "c": 0.0}, "change_of_polarisation_as_the_wall_passes_by_Berry_phases_µC_per_cm2": 88.8}, "expansion_across_the_wall_pm": 10, "offset_of_A's_cation_lattice_from_B's_along_x_and_y_pm": [104, 0], "rows_across_the_wall": {"columns": "element, height above the wall (Å), shift along x (Å) from the middle of its three anions in the basal plane and the two along c", "rows": ["Cd -6.4 -0.754", "Cd -5.1 -0.762", "Cd -2.6 -0.726", "Cd -1.3 -0.681", "Cd 1.3 0.682", "Cd 2.6 0.725", "Cd 5.1 0.763", "Cd 6.4 0.753", "Cd 9.0 0.756"]}, "bonds_and_charges": {"about": "An ion's neighbours are the counter-ions within 1.27 times the mean of its three shortest bonds.", "in_a_domain": {"Cd": {"ions_by_number_of_neighbours": {"4": 2}, "shortest_mean_longest_bond_Å": [2.663, 2.673, 2.678], "least_and_most_Bader_charge": [0.83, 0.83]}, "Se": {"least_and_most_Bader_charge": [-0.83, -0.83]}}, "within_2.9_Å_of_the_wall": {"Cd": {"ions_by_number_of_neighbours": {"4": 4}, "shortest_mean_longest_bond_Å": [2.66, 2.676, 2.719], "least_and_most_Bader_charge": [0.84, 0.84]}, "Se": {"least_and_most_Bader_charge": [-0.84, -0.83]}}, "the_same_at_the_top_of_the_step": {"Cd": {"ions_by_number_of_neighbours": {"4": 3}, "shortest_mean_longest_bond_Å": [2.633, 2.718, 3.318], "least_and_most_Bader_charge": [0.84, 0.85]}, "Se": {"least_and_most_Bader_charge": [-0.89, -0.82]}}}, "step": {"wall's_area_in_the_cell_Å2": 30.4, "images'_energies_meV": [0, 48, 184, 241, 157, 241, 179, 39, 0], "share_of_the_step's_dipole_by_formal_charges": [0.0, 0.05, 0.18, 0.3, 0.51, 0.7, 0.83, 0.95, 1.0], "furthest_move": "Cd, by 1.02 Å", "order": "The cell's 2 moving rows go one after another."}}, "in_r²SCAN": {"lattice_Å": {"a": 4.47, "c": 6.884}, "tensile_stress_GPa": {"a": 2.3, "c": 0.0}, "change_of_polarisation_as_the_wall_passes_by_Berry_phases_µC_per_cm2": 88.5}, "in_PBEsol": {"lattice_Å": {"a": 4.432, "c": 6.828}, "tensile_stress_GPa": {"a": 2.3, "c": 0.0}, "change_of_polarisation_as_the_wall_passes_by_Berry_phases_µC_per_cm2": 90.6}, "band_edges": {"about": "On the k-mesh, with the potentials lined up in the middles of the domains.", "r²SCAN+rVV10": {"gap_of_a_single_domain_eV": 0.959, "gap_of_the_cell_with_walls_eV": 0.957, "shifts_of_its_valence_and_conduction_edges_eV": [0.02, 0.02]}, "HSE06": {"gap_of_a_single_domain_eV": 1.372, "gap_of_the_cell_with_walls_eV": 1.369, "shifts_of_its_valence_and_conduction_edges_eV": [0.02, 0.02]}}, "structure_in_r²SCAN+rVV10": {"about": "The atoms within 5.5 Å of the plane where the domains were joined, in Å.", "cell": [[6.838, 0.0, 0.0], [0.0, 4.446, 0.0], [0.0, 2.222, 34.853]], "atoms": ["Cd 2.959 0.000 -5.206", "Se 0.298 0.000 -5.143", "Cd -0.438 0.000 -2.560", "Se 3.732 0.000 -2.642", "Cd 2.941 2.223 -1.412", "Se 0.258 2.223 -1.267", "Cd 0.610 2.223 1.429", "Se 3.293 2.223 1.284", "Cd 3.988 4.446 2.579", "Se -0.182 4.446 2.658", "Cd 0.592 4.445 5.221", "Se 3.253 4.445 5.163"]}, "run_times": ["r²SCAN+rVV10 relaxation of the unit cell in our DFT code, with starts or steps proposed by the learned potential PET-MAD, and its Berry phases, 2 runs (4 atoms): 41 to 64 s each on 8 vCPUs (AMD EPYC).", "r²SCAN+rVV10 relaxations and elastic bands of a clean wall in our DFT code, with starts or steps proposed by the learned potential PET-MAD (36 atoms): 610 s on 16 vCPUs (Intel Xeon).", "r²SCAN+rVV10 single points in our DFT code, with a search for lower electronic states (36 atoms): 146 s on 16 vCPUs (Intel Xeon).", "LDA relaxation of the unit cell in our DFT code, with starts or steps proposed by the learned potential PET-MAD, and its Berry phases, 2 runs (4 atoms): 55 to 100 s each on 8 vCPUs (AMD EPYC, Intel Xeon).", "LDA single points in our DFT code, with a search for lower electronic states (36 atoms): 84 s on 16 vCPUs (Intel Xeon).", "HSE06 relaxation of the unit cell in our DFT code, with starts or steps proposed by the learned potential PET-MAD, 2 runs (4 atoms): 63 to 96 s each on 8 vCPUs (Intel Xeon).", "HSE06 single points in our DFT code, with a search for lower electronic states (36 atoms): 1,556 s on 16 vCPUs (Intel Xeon).", "r²SCAN relaxation of the unit cell in our DFT code, with starts or steps proposed by the learned potential PET-MAD, and its Berry phases, 2 runs (4 atoms): 85 to 103 s each on 8 vCPUs (Intel Xeon).", "r²SCAN relaxations and elastic bands of a clean wall in our DFT code, with starts or steps proposed by the learned potential PET-MAD (36 atoms): 1,294 s on 16 vCPUs (Intel Xeon).", "r²SCAN single points in our DFT code, with a search for lower electronic states (36 atoms): 31 s on 16 vCPUs (AMD EPYC).", "PBEsol relaxation of the unit cell in our DFT code, with starts or steps proposed by the learned potential PET-MAD, and its Berry phases, 2 runs (4 atoms): 73 to 79 s each on 8 vCPUs (Intel Xeon).", "PBEsol relaxations and elastic bands of a clean wall in our DFT code, with starts or steps proposed by the learned potential PET-MAD (36 atoms): 359 s on 16 vCPUs (AMD EPYC).", "PBEsol single points in our DFT code, with a search for lower electronic states (36 atoms): 105 s on 16 vCPUs (Intel Xeon)."]}